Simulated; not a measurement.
{"formula": "Sr3Mg2Pd4", "space_group": "C2/m", "property": "plasma frequency and Fermi velocity", "method": {"name": "r²SCAN", "program": "The DFT code and BoltzTraP2 26.3.1", "known_error": "In our tests on 28 metals, its plasma frequencies missed the measured ones by 13% in the median and were mostly too high, most of all in the magnets Fe and FeSn, at 1.7 and 2.6 times the measured."}, "notes": ["BoltzTraP2 interpolated the bands from 2062 irreducible k-points. The sums over the Fermi surface are at 300 K, without spin–orbit coupling. The plasma frequency is Drude's, unscreened. All electrons are taken to have one mean free path λ, which isn't calculated. Correlations that make electrons heavier are left out."], "structure": {"cell": {"a": 11.125, "b": 4.459, "c": 9.077, "beta": 99.75}, "sites": [["Sr", "2a", 0, 0, 0], ["Sr", "4i", 0.3769, 0, 0.6171], ["Mg", "4i", 0.321, 0, 0.2106], ["Pd", "4i", 0.0896, 0, 0.6335], ["Pd", "4i", 0.2697, 0, 0.9099]], "relaxed_in": "r²SCAN", "starting_structure": "a calculated one from the Alexandria database"}, "values": {"plasma_frequency_eV": 4.06, "rms_fermi_velocity_1e5_m_per_s": 5.85, "resistivity_times_mean_free_path_1e-16_ohm_m2": 18.9, "lowest_plasma_frequency_eV": 3.37, "highest_plasma_frequency_eV": 4.36, "resistivity_times_mean_free_path_along_best_axis_1e-16_ohm_m2": 16.2, "resistivity_times_mean_free_path_along_worst_axis_1e-16_ohm_m2": 27.2}, "ground_state": {"method": "r²SCAN", "program": "dft", "energy_above_hull_meV_per_atom": 25, "magnetic_order": "none"}, "notes_on_the_results": {"notes": ["The plasma frequency is 4.36 eV at 12° from [101], 4.35 along b and 3.37 along [10−1], with a root mean square of 4.06. On their own k-mesh, these sums have 0.45 states per eV and atom at the Fermi level.", "The resistivity times λ is 16.2 × 10⁻¹⁶ Ω m² at 13° from [101], 16.7 along b and 27.2 along [10−1], with a harmonic mean of 18.9."]}, "run_times": {"this_property": ["r²SCAN single point with band energies, 8 runs (9 atoms, 200 k-points): from 10 s (bands at 112 k-points) to 26 s (bands at 320 k-points) on 16 vCPUs (AMD EPYC), summing to 2.6 min.", "BoltzTraP2, band interpolation and Boltzmann transport, 4 runs (9 atoms, 5 bands): from 6 s (112 irreducible k-points) to 27 s (2,062 irreducible k-points) on 4 vCPUs (Intel Xeon), summing to 48 s.", "Together these used 44 vCPU-minutes."]}}